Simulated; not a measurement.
{"material": "amorphous SiO₂/largely crystalline HfO₂ with an oxide layer of 75% Be and 25% Ca", "family": "dipole layers between amorphous silica and largely crystalline hafnia", "design": {"dopant": "Be", "codopant": "Ca", "share": 25}, "added_cations_1e14_per_cm2": {"Be": 5.44, "Ca": 1.81}, "method": "Learned potentials made this structure. NEP89 quenched the two films, and PET-MAD relaxed them, and then, with every mass set to 25 u, melted the middle of the stack at 5000 K, held it at 3200 K for 4.5 ps, cooled it to 1400 K in 9 ps and then to 100 K, and relaxed it. r²SCAN at 500 eV (PAW, Γ point, dipole correction) then relaxed it for up to 12 steps, towards 0.12 eV/Å. Atoms tagged 0 stayed where the potentials put them, and those tagged 2 moved as one body. The undoped stacks' and crystalline oxides' values were calculated beforehand in the DFT code, with the same PAW files. A threshold shift is the vacuum step of a blank, which is the same stack with a layer of HfO₂, less this stack's.", "check_against_measurements": "This method missed its check: for six elements, differences between mean shifts were 0.32 V off, where 0.25 was allowed and predicting no change gives 0.44. That supports a large change's direction, and not its size. The other quantities are unchecked. No measured shift was compared for Be. No measured shift was compared for Ca.", "limits": "There is no silicon channel, gate metal or fixed charge, and the layer was put at the interface by hand. The potentials have no explicit long-range electrostatics. PET-MAD's energies favour large dipoles more than r²SCAN's do, so it probably exaggerates differences between layers. The slab's free faces can set its gap. The melt's height is fixed by an assumed volume for each oxide, which the added thickness mostly repeats.", "note": "This is one small glass. Its step scatters from glass to glass by 0.6 to 1.2 V, depending on the layer, so only the mean of many is a prediction. A state's shares are as the DFT code divides it among the atoms, and another division would give other shares.", "zero_of_the_shifts": "The blank only adds HfO₂ to HfO₂, which should shift nothing, yet its vacuum step lies 0.26 ± 0.05 V from that of the stack with no layer, for an unknown cause. So the zero of these shifts is unsure by about that much, and those from the blank were mostly more negative than the measured ones. This layer's mean shift is negative from the blank and positive from the stack with no layer, so the calculation doesn't show which way it moves a threshold.", "threshold_shift_of_all_cells_V": {"mean": -0.222, "standard_error": 0.069, "cells": 128, "mean_from_the_stack_with_no_layer": 0.042}, "r2SCAN": {"vacuum_step_hafnia_less_silica_eV": -1.169, "slab_gap_eV": 3.987, "highest_filled_state_shares": {"O": 0.93, "Si": 0.0, "Hf": 0.01, "Be": 0.04, "Ca": 0.01}, "lowest_empty_state_shares": {"O": 0.39, "Si": 0.0, "Hf": 0.61, "Be": 0.0, "Ca": 0.0}, "threshold_shift_V": -0.491, "largest_force_left_eV_per_angstrom": 3.828, "dopants": {"Be": {"effective_coordination_number": 3.45, "oxygen_bond_angstrom": 1.601, "share_of_its_oxygens_on_Si": 0.4, "share_of_its_oxygens_on_Hf": 0.47}, "Ca": {"effective_coordination_number": 4.49, "oxygen_bond_angstrom": 2.334, "share_of_its_oxygens_on_Si": 0.22, "share_of_its_oxygens_on_Hf": 0.56}}, "Si_O_Si_bridges": 45, "oxygens_on_one_Si": 6, "O_O_bonds": 0}, "structure_from_the_learned_potentials": {"cell_angstrom": [10.5, 10.5, 28.0], "elements": "O O O O O O Si O O O O Si O Si O O O O O O Si Si O O O Si O O Si Si O O Si O O O Si Si O O O Si O Si O Si O O O O O Si Si Si O O Si Si O Si O Si O Si O O O Si O O O Si O Hf Hf O O Hf O Hf Hf O O Hf O O Hf O O O O O Hf Hf Hf O O O O O O Hf O Hf O O O Hf O Hf O Hf Hf Hf O O Hf O O O O O O Hf O O O O O O O O Hf O O O Hf Hf O O Hf Hf O O O Be O O O Ca O Ca Be Be Be O Be Be O O", "tags": "0111001010010010101010111001010000101100101101000110011100100100110111011222112211222222211111112221222212221112211111212111122211211221212221111111111111111111", "positions_angstrom": [[5.513, 0.102, 5.601], [9.734, 0.736, 10.002], [10.473, 6.674, 12.136], [6.087, 6.961, 10.474], [1.048, 9.253, 6.364], [4.401, 6.578, 8.489], [4.356, 3.396, 9.707], [0.268, 1.223, 5.56], [4.573, 2.023, 10.526], [9.171, 1.807, 7.546], [7.974, 6.078, 5.432], [1.882, 0.526, 11.583], [6.774, 4.021, 6.41], [9.333, 6.546, 8.173], [8.453, 0.865, 12.413], [2.059, 8.61, 8.678], [9.361, 9.019, 11.367], [5.366, 3.629, 8.492], [9.329, 6.788, 9.786], [2.837, 3.448, 9.051], [5.107, 7.696, 9.424], [8.251, 4.642, 6.21], [4.739, 4.474, 10.856], [8.008, 6.931, 12.199], [6.492, 2.941, 12.424], [6.03, 10.327, 8.615], [4.247, 4.987, 6.447], [6.025, 0.035, 10.218], [10.263, 1.562, 8.698], [2.454, 8.414, 10.211], [8.074, 7.434, 7.619], [4.642, 2.486, 6.193], [9.298, 1.867, 5.926], [9.106, 3.44, 5.488], [2.206, 3.714, 15.211], [2.879, 0.58, 6.1], [4.939, 0.676, 11.321], [1.352, 5.912, 11.782], [4.71, 0.629, 8.074], [7.489, 8.835, 5.505], [3.994, 5.672, 14.643], [4.408, 0.924, 6.484], [2.172, 6.997, 10.904], [2.99, 4.538, 14.091], [7.22, 0.104, 7.561], [5.331, 4.017, 12.325], [5.75, 8.758, 8.378], [9.016, 5.047, 7.6], [2.831, 7.26, 6.544], [1.617, 9.631, 10.818], [1.975, 5.395, 13.145], [1.318, 0.357, 6.48], [1.547, 7.996, 7.271], [1.526, 3.3, 10.009], [3.995, 3.618, 13.175], [1.19, 4.616, 10.842], [7.268, 7.373, 6.185], [4.265, 6.544, 6.867], [3.448, 0.307, 11.976], [5.257, 3.793, 6.879], [1.049, 0.831, 8.017], [6.38, 6.909, 12.061], [5.643, 7.14, 6.225], [7.098, 10.354, 5.95], [1.793, 1.987, 10.917], [4.059, 8.562, 10.322], [0.276, 7.023, 7.553], [9.558, 0.142, 11.523], [5.936, 5.513, 12.872], [0.212, 3.042, 9.138], [8.124, 0.929, 5.288], [9.294, 7.395, 11.302], [3.858, 10.172, 17.085], [0.452, 2.022, 22.281], [0.452, 7.276, 22.28], [5.705, 3.175, 22.703], [3.748, 7.67, 16.814], [5.631, 3.709, 17.358], [9.206, 8.426, 22.704], [9.203, 9.862, 21.176], [0.611, 1.064, 18.586], [9.312, 7.593, 18.86], [2.197, 8.424, 22.706], [7.452, 7.278, 22.285], [7.452, 0.772, 20.695], [3.952, 0.772, 20.693], [2.202, 4.611, 21.183], [5.703, 8.426, 22.712], [9.203, 5.984, 22.653], [8.873, 3.389, 15.115], [5.997, 9.558, 14.998], [5.633, 7.488, 18.615], [5.596, 8.948, 17.114], [2.215, 8.902, 17.462], [7.234, 1.13, 18.622], [5.598, 2.253, 18.938], [7.456, 3.498, 20.888], [3.952, 6.024, 20.698], [0.455, 6.015, 20.7], [7.65, 2.847, 17.61], [0.454, 3.489, 20.891], [3.952, 7.274, 22.284], [5.699, 0.734, 22.65], [2.201, 9.859, 21.175], [2.263, 2.203, 18.769], [0.452, 8.739, 20.881], [2.205, 5.982, 22.654], [5.704, 4.615, 21.179], [5.829, 6.743, 15.655], [3.971, 1.082, 18.546], [9.265, 4.943, 19.05], [5.702, 9.863, 21.18], [9.206, 4.613, 21.182], [7.568, 6.564, 18.554], [6.721, 0.315, 16.918], [8.008, 5.639, 16.885], [2.162, 3.702, 17.253], [5.679, 10.131, 19.031], [2.2, 3.171, 22.711], [7.559, 8.276, 17.2], [3.953, 3.497, 20.894], [0.212, 2.57, 17.343], [2.207, 4.907, 19.017], [3.954, 6.343, 18.656], [4.006, 2.554, 17.052], [9.201, 0.732, 22.648], [3.953, 8.746, 20.895], [0.452, 0.765, 20.696], [5.762, 4.973, 18.974], [9.163, 0.089, 18.754], [7.451, 6.025, 20.7], [0.461, 0.486, 12.462], [9.464, 9.085, 17.212], [9.203, 3.174, 22.708], [5.7, 5.984, 22.653], [0.722, 10.34, 17.013], [7.453, 2.028, 22.278], [0.441, 6.32, 18.589], [7.452, 8.746, 20.894], [2.201, 0.729, 22.647], [3.951, 2.024, 22.279], [9.234, 4.048, 16.947], [2.199, 10.163, 19.083], [0.533, 7.802, 16.996], [7.187, 1.554, 14.567], [6.697, 0.383, 15.401], [9.028, 9.562, 15.365], [0.549, 5.086, 17.003], [3.967, 5.104, 17.082], [7.633, 7.751, 14.867], [6.172, 4.038, 15.363], [9.526, 1.163, 14.53], [7.009, 1.505, 12.941], [5.626, 5.44, 14.757], [5.736, 9.536, 13.486], [5.796, 0.4, 12.671], [4.301, 6.471, 15.935], [7.358, 3.095, 14.908], [2.229, 7.478, 18.907], [5.864, 8.154, 12.885]]}, "structure_after_r2SCAN": {"cell_angstrom": [10.5, 10.5, 28.0], "elements": "O O O O O O Si O O O O Si O Si O O O O O O Si Si O O O Si O O Si Si O O Si O O O Si Si O O O Si O Si O Si O O O O O Si Si Si O O Si Si O Si O Si O Si O O O Si O O O Si O Hf Hf O O Hf O Hf Hf O O Hf O O Hf O O O O O Hf Hf Hf O O O O O O Hf O Hf O O O Hf O Hf O Hf Hf Hf O O Hf O O O O O O Hf O O O O O O O O Hf O O O Hf Hf O O Hf Hf O O O Be O O O Ca O Ca Be Be Be O Be Be O O", "tags": "0111001010010010101010111001010000101100101101000110011100100100110111011222112211222222211111112221222212221112211111212111122211211221212221111111111111111111", "positions_angstrom": [[5.513, 0.102, 5.601], [9.76, 0.655, 9.935], [10.587, 6.601, 12.034], [6.246, 7.076, 10.449], [1.048, 9.253, 6.364], [4.401, 6.578, 8.489], [4.366, 3.463, 9.721], [0.268, 1.223, 5.56], [4.63, 2.128, 10.588], [9.171, 1.807, 7.546], [7.974, 6.078, 5.432], [2.005, 0.34, 11.503], [6.774, 4.021, 6.41], [9.333, 6.546, 8.173], [8.586, 1.008, 12.293], [2.059, 8.61, 8.678], [9.48, 9.031, 11.39], [5.366, 3.629, 8.492], [9.348, 6.814, 9.775], [2.837, 3.448, 9.051], [5.152, 7.67, 9.423], [8.251, 4.642, 6.21], [4.749, 4.608, 10.809], [8.14, 7.035, 12.231], [6.666, 3.203, 12.268], [6.03, 10.327, 8.615], [4.247, 4.987, 6.447], [6.028, 0.056, 10.218], [10.263, 1.562, 8.698], [2.476, 8.205, 10.157], [8.074, 7.434, 7.619], [4.642, 2.486, 6.193], [9.298, 1.867, 5.926], [9.106, 3.44, 5.488], [2.402, 4.165, 15.19], [2.879, 0.58, 6.1], [5.038, 0.775, 11.349], [1.449, 5.798, 11.682], [4.71, 0.629, 8.074], [7.489, 8.835, 5.505], [4.224, 6.067, 14.57], [4.408, 0.924, 6.484], [2.11, 6.683, 10.504], [3.231, 4.911, 14.05], [7.22, 0.104, 7.561], [5.466, 4.235, 12.254], [5.75, 8.758, 8.378], [9.016, 5.047, 7.6], [2.831, 7.26, 6.544], [1.723, 9.325, 11.019], [2.254, 5.718, 13.026], [1.318, 0.357, 6.48], [1.547, 7.996, 7.271], [1.577, 3.151, 10.033], [4.205, 3.884, 13.225], [1.309, 4.284, 11.141], [7.268, 7.373, 6.185], [4.265, 6.544, 6.867], [3.573, 0.25, 11.924], [5.257, 3.793, 6.879], [1.049, 0.831, 8.017], [6.521, 7.154, 12.052], [5.643, 7.14, 6.225], [7.098, 10.354, 5.95], [1.896, 1.702, 10.657], [4.058, 8.391, 10.366], [0.276, 7.023, 7.553], [9.647, 0.157, 11.484], [6.023, 5.75, 12.789], [0.216, 3.023, 9.208], [8.124, 0.929, 5.288], [9.407, 7.407, 11.289], [4.278, 10.894, 16.94], [0.874, 2.86, 22.147], [0.875, 8.115, 22.145], [6.127, 4.013, 22.568], [4.185, 8.347, 16.607], [6.007, 4.417, 17.234], [9.628, 9.265, 22.57], [9.626, 10.7, 21.041], [1.018, 1.78, 18.467], [9.713, 8.379, 18.735], [2.62, 9.263, 22.571], [7.874, 8.116, 22.15], [7.874, 1.611, 20.56], [4.374, 1.611, 20.558], [2.625, 5.449, 21.048], [6.125, 9.264, 22.578], [9.625, 6.822, 22.518], [9.247, 3.912, 15.0], [6.602, 9.91, 14.961], [6.04, 8.272, 18.494], [6.03, 9.747, 17.034], [2.624, 9.634, 17.259], [7.665, 1.887, 18.475], [6.006, 3.001, 18.766], [7.878, 4.337, 20.754], [4.375, 6.862, 20.563], [0.878, 6.854, 20.566], [8.073, 3.622, 17.52], [0.876, 4.328, 20.756], [4.374, 8.113, 22.15], [6.122, 1.573, 22.515], [2.624, 10.698, 21.04], [2.658, 2.945, 18.693], [0.875, 9.578, 20.747], [2.628, 6.821, 22.52], [6.126, 5.454, 21.044], [6.191, 7.007, 15.457], [4.363, 1.825, 18.406], [9.649, 5.758, 18.904], [6.124, 10.701, 21.046], [9.628, 5.451, 21.047], [7.991, 7.26, 18.408], [7.316, 0.928, 16.814], [8.545, 6.406, 16.657], [2.534, 4.414, 17.219], [6.084, 10.932, 18.897], [2.623, 4.01, 22.576], [7.966, 8.88, 17.061], [4.375, 4.336, 20.759], [0.566, 3.345, 17.375], [2.593, 5.705, 18.914], [4.37, 7.126, 18.5], [4.366, 3.274, 16.946], [9.624, 1.57, 22.514], [4.376, 9.584, 20.761], [0.874, 1.604, 20.562], [6.228, 5.767, 18.808], [9.586, 0.803, 18.683], [7.874, 6.863, 20.566], [0.588, 0.494, 12.373], [9.804, 9.842, 17.124], [9.625, 4.012, 22.573], [6.123, 6.822, 22.518], [1.087, 11.072, 16.863], [7.875, 2.867, 22.143], [0.83, 7.087, 18.43], [7.874, 9.585, 20.759], [2.623, 1.568, 22.512], [4.374, 2.863, 22.144], [9.65, 4.738, 16.752], [2.627, 10.91, 18.913], [0.873, 8.571, 16.813], [7.655, 1.968, 14.418], [7.798, 0.558, 15.273], [9.128, 10.5, 15.329], [0.963, 5.823, 16.868], [4.324, 5.786, 17.007], [8.025, 7.955, 14.945], [6.531, 4.419, 15.234], [9.938, 1.823, 14.168], [7.198, 1.808, 12.88], [5.874, 5.754, 14.576], [6.105, 9.834, 13.505], [5.941, 0.696, 12.695], [4.664, 6.992, 15.774], [7.728, 3.471, 14.843], [2.634, 8.257, 18.707], [6.058, 8.466, 12.803]]}, "run_times": ["melt and quench of 2 cells with the learned potential PET-MAD, 64 runs (160 atoms): 3,147 to 11,234 s each on 4 vCPUs (AMD EPYC, Intel Xeon).", "r²SCAN relaxation, 128 runs (160 atoms): 100 to 1,109 s each on 16 vCPUs (AMD EPYC, Intel Xeon).", "HSE06 single point, 4 runs (160 atoms): 388 to 697 s each on 16 vCPUs (AMD EPYC, Intel Xeon)."]}